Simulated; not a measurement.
{"formula": "ScFe6Ga6", "space_group": "Immm", "property": "pair of antisites", "of": {"defect": "Fe and Ga on each other's sites", "charge": 0}, "method": {"name": "r²SCAN supercell, relaxed in a fixed cell", "program": "dft", "known_error": "It wasn't checked against measurement; in our tests larger cells changed it by up to 0.52 eV, and may change it by more where the two atoms aren't neighbours or leave their sites."}, "notes": ["Two nearby atoms of unlike elements, from among Fe, Ga and Sc, were exchanged in a ferromagnetic supercell of 52 atoms that repeats every 9.8 Å, and all atoms were relaxed in the fixed cell.", "An element's sites are numbered in the order in which the structure lists them.", "The remaining notes are on the crystal's structure and ground state.", "r²SCAN can give a metal moments that are too large, or that the real one lacks, and can choose the wrong order."], "structure": {"cell": {"a": 4.974, "b": 8.453, "c": 8.561}, "sites": [["Sc", "2a", 0, 0, 0], ["Fe", "4h", 0, 0.2571, 0.5], ["Fe", "8k", 0.25, 0.25, 0.25], ["Ga", "4g", 0, 0.3278, 0], ["Ga", "4i", 0, 0, 0.3416], ["Ga", "4j", 0.5, 0, 0.1791]], "relaxed_in": "r²SCAN", "starting_structure": "a measured one from the Crystallography Open Database"}, "values": {"energy_to_exchange_two_nearby_atoms_eV": 0.87}, "ground_state": {"method": "r²SCAN", "program": "dft", "energy_above_hull_meV_per_atom": 0, "magnetic_order": "ferromagnetic"}, "notes_on_the_results": {"notes": ["The cheapest pair is Fe1–Ga3 (2.56 Å), whose exchange takes 0.87 eV.", "The mean distance to the atoms that were nearest to each site goes from 2.53 to 2.64 Å with Ga on Fe1's site (5 Fe and 5 Ga, which end at 2.46 to 2.85 Å) and from 2.54 to 2.55 Å with Fe on Ga3's site (1 Ga and 5 Fe, which end at 2.44 to 2.80 Å). The distances that shorten by 0.4 Å or more, to under 3.6 Å, are 2 Fe–Ga from 3.11 to 2.64 Å.", "The exchanged atoms' moments: Fe +2.8 μB, against +2.4 on its own site. Each is counted in a sphere whose size follows the atom's shortest bond, so part of a change can come from that. It changes the crystal's net moment by +0.37 μB.", "A learned potential (PET-OMat) gave DFT its first guesses, and found no other low minimum by pushing the atoms around this pair, leaving aside any in which it goes back. Also relaxed: Fe2–Ga2 (2.57 Å), 0.23 eV higher; Fe1–Ga2 (2.56 Å), 0.24 eV higher; Fe1–Ga1 (2.59 Å), 0.26 eV higher; Fe2–Ga1 (2.56 Å), 0.31 eV higher; Fe2–Ga3 (2.53 Å), 0.36 eV higher; Ga1–Sc (2.77 Å), 0.86 eV higher. That comparison is only on the relaxation's coarser k-points. Further pairs were relaxed only with that potential, which puts Ga2–Sc (2.92 Å), Ga3–Sc (2.92 Å), Fe1–Sc (3.23 Å) and Fe2–Sc (3.25 Å) higher, though it can misrank them."]}, "run_times": {"this_property": ["The learned potential PET-OMat, relaxations of a supercell with an antisite pair (52 atoms, 11 defect positions): 44 s on 16 vCPUs (AMD EPYC).", "r²SCAN relaxation in a fixed cell, 8 runs (52 atoms, 3×3×3 k-mesh, spin-polarised): from 47 s to 3.3 min (both of those: 4 steps) on 16 vCPUs, summing to 13 min.", "r²SCAN single point, 10 runs (spin-polarised): from 26 s (13 atoms, 864 k-points) to 5.2 min (52 atoms, 6×6×6 k-mesh) on 16 vCPUs, summing to 16 min.", "r²SCAN single point (13 atoms, 108 k-points, spin-polarised): 26 s on 4 vCPUs (Intel Xeon).", "Together these used 8.0 vCPU-hours.", "Its runs, timed or not, include those on the perfect crystal."]}}